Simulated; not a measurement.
{"formula": "Na2Y2SnS6", "space_group": "C2/m", "property": "orbital make-up of the electronic states", "method": {"name": "r²SCAN, with Löwdin's projections of the states", "program": "our DFT code", "known_error": "In our tests on 61 crystals, our DFT code and VASP agreed within 0.05 eV on a centre and 1 point on a share nine times in ten, but another choice of orbitals often changes a share by 10 to 60% of itself, and typically moves a centre by 0.1 eV, or by 0.3 for an early metal's d and 0.7 for a metal's p."}, "notes": ["Our DFT code projects the states on free atoms' orbitals, made orthogonal by Löwdin's method, and our own script averages over energy, so counts and shares are approximate.", "A shell's centre is the mean energy of the middle 80% of its filled states, over all its element's atoms, and its marks are the means around their 10% and 90% points. Its count includes its share of the bonds, so a formally empty shell has one too.", "Energies are from the valence-band top, and states are counted down to −17 eV. A shell may have gaps between its marks, so its centre is a mean and needn't be a level. Weight in a distant band can pull a mark far out, and the centre too.", "The shares of the highest filled and the lowest empty state are means over any states that are degenerate with them. Those within 0.3 eV can differ, since a flatter band nearby can outweigh that state.", "The rest of the states lies in shells that aren't named, such as most elements' outer s, or in no orbital, as between the atoms. Most metals' empty p shells aren't projected on, so their neighbours' counts and shares take in part of that weight.", "The d shell of Y is wide enough to take in part of the neighbours' states, so its weight in the filled states can be too high.", "These states are calculated without spin–orbit coupling, which would split Sn 5p.", "The remaining notes are on the crystal's structure and ground state.", "The gap in r²SCAN is typically 20 to 30% too narrow, by our tests."], "structure": {"cell": {"a": 6.766, "b": 11.671, "c": 7.067, "beta": 107.92}, "sites": [["Na", "4g", 0, 0.167, 0], ["Y", "4h", 0, 0.3329, 0.5], ["Sn", "2c", 0, 0, 0.5], ["S", "4i", 0.238, 0, 0.2824], ["S", "8j", 0.2301, 0.1603, 0.7211]], "relaxed_in": "r²SCAN", "starting_structure": "a calculated one from the Alexandria database"}, "values": {"filled_shells": {"Y 4d": {"electrons_per_atom": 1.7, "centre_eV": null, "lower_mark_eV": null, "upper_mark_eV": -0.8}, "Sn 5s": {"electrons_per_atom": 1.1, "centre_eV": -7.28, "lower_mark_eV": -12.4, "upper_mark_eV": -5.8}, "Sn 5p": {"electrons_per_atom": 1.9, "centre_eV": null, "lower_mark_eV": null, "upper_mark_eV": -2.3}, "S 3p": {"electrons_per_atom": 4.8, "centre_eV": -1.44, "lower_mark_eV": -3.2, "upper_mark_eV": -0.4}}, "shares_within_0.3_eV_of_the_valence_band_top_percent": {"S 3p": 96, "Y 4d": 2, "the rest": 2}, "shares_within_0.3_eV_of_the_conduction_band_bottom_percent": {"Y 4d": 32, "S 3p": 31, "Sn 5s": 31, "the rest": 6}, "shares_of_the_highest_filled_state_percent": {"S 3p": 95, "Y 4d": 2, "Sn 5p": 1, "the rest": 2}, "shares_of_the_lowest_empty_state_percent": {"Y 4d": 38, "Sn 5s": 29, "S 3p": 27, "the rest": 6}}, "ground_state": {"method": "r²SCAN", "program": "our DFT code", "energy_above_hull_meV_per_atom": 46, "magnetic_order": "none"}, "notes_on_the_results": {"notes": ["Part of Y 4d lies far down, among the s bands, which pull its lower mark down to −11.3 eV, and can pull its centre too, which comes out at −2.95 eV, so neither is given as a value.", "Part of Sn 5p lies far down, among the s bands, which pull its lower mark down to −11.6 eV, and can pull its centre too, which comes out at −5.38 eV, so neither is given as a value."]}, "run_times": {"this_property": ["Our DFT code, r²SCAN single point with density of states (11 atoms, 100 k-points, 900-point k-mesh for the density of states): 31 s on 16 vCPUs (Intel Xeon)."]}}